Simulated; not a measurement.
{"formula": "Sr2Rh2GeSi", "space_group": "P4mm", "property": "one free layer's structure and bands, and the energy to peel it off the crystal", "method": {"name": "r²SCAN+rVV10", "program": "dft", "known_error": "In our tests its exfoliation energies lay within the wide scatter of measurements for three crystals and 35% under the one measurement for a fourth, and of gapless layers only graphene has been compared, whose work function it put 0.3 eV too low."}, "notes": ["The layer is polar, so its work functions are for its lower face and then its upper one, by the heights in its structure.", "The layer's values leave out spin–orbit coupling.", "The layer was relaxed with about 14 Å of vacuum between its images, keeping its symmetry, and wasn't tested for distortions or unstable vibrations. Its cell is converged to about 0.3% by its stress, with any steps made between relaxations in fixed cells.", "The space group and the ground state are the bulk crystal's, as are the sizes of the errors in the later notes, though their warnings about the method hold for the layer too."], "caution": "Some of these results are doubtful; see the notes after them.", "values": {"exfoliation_energy_meV_per_Å2": 54.4, "exfoliation_energy_meV_per_atom": 152, "layer_band_gap_eV": 0.0, "layer_states_at_fermi_level_per_eV_per_atom": 0.85, "layer_work_function_eV": [2.69, 2.75], "layer_step_in_vacuum_level_eV": 0.06, "layer_magnetic_order": "none", "layer_thickness_between_outermost_nuclei_Å": 5.24, "layer_strain_when_freed_percent": 0.0, "layer_spacing_in_the_crystal_Å": 8.74, "shortest_contact_between_layers_Å": 4.45}, "structure": {"free_layer": {"layer_group_in_its_standard_setting": "p4mm", "cell": {"a": 4.1, "b": 4.1, "gamma": 90.0}, "columns": ["element", "x", "y", "height_Å"], "atoms": [["Sr", 0.5, 0.5, -2.62], ["Sr", 0.0, 0.0, 2.62], ["Rh", 0.0, 0.5, 0.036], ["Rh", 0.5, 0.0, 0.036], ["Ge", 0.0, 0.0, -1.342], ["Si", 0.5, 0.5, 1.224]], "relaxed_in": "r²SCAN+rVV10"}, "bulk_crystal": {"cell": {"a": 4.1, "c": 8.738}, "sites": [["Sr", "1a", 0, 0, 0], ["Sr", "1b", 0.5, 0.5, 0.3859], ["Rh", "2c", 0.5, 0, 0.6973], ["Ge", "1a", 0, 0, 0.5416], ["Si", "1b", 0.5, 0.5, 0.8319]], "relaxed_in": "r²SCAN+rVV10", "starting_structure": "a calculated one from the Open Quantum Materials Database"}}, "ground_state": {"method": "r²SCAN+rVV10", "program": "dft", "energy_above_hull_meV_per_atom": 36, "magnetic_order": "none"}, "notes_on_the_results": {"notes": ["Those differ slightly, which adds to the error of any difference between the runs, and can by itself fail a check.", "The shortest contact between the crystal's layers is Sr–Sr, which may be partly a chemical bond, unlike those in the van der Waals crystals of our tests."]}, "run_times": {"this_property": ["r²SCAN+rVV10 single point, 2 runs (6 atoms, 1,568 k-points): 13 to 30 s each on 16 vCPUs (AMD EPYC).", "r²SCAN+rVV10 single point, 4 runs (6 atoms, 196 k-points, cell with vacuum): from 36 s to 3.4 min (spin-polarised) on 4 vCPUs (AMD EPYC), summing to 6.7 min.", "r²SCAN+rVV10 relaxation in a fixed cell, 2 runs (6 atoms, 196 k-points, cell with vacuum): 36 s (3 steps) and 42 s (4 steps) on 16 vCPUs (AMD EPYC).", "r²SCAN+rVV10 single point with band energies (6 atoms, 196 k-points, bands at 96 k-points, cell with vacuum): 19 s on 16 vCPUs (AMD EPYC).", "Together these used 64 vCPU-minutes."]}}